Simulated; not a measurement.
{"formula": "BeO", "space_group": "P6_3mc", "property": "pair of antisites", "of": {"defect": "Be and O on each other's sites", "charge": 0}, "method": {"name": "r²SCAN supercell, relaxed in a fixed cell", "program": "dft", "known_error": "It wasn't checked against measurement; in seven tests a larger cell changed it by up to 0.34 eV, and may change it by more where the two atoms aren't neighbours or leave their sites."}, "notes": ["DFT relaxed at least one pair, and any others may have been relaxed only by a learned potential (PET-OMat).", "Only the neutral defect was calculated, though in a crystal with a gap a charged one may cost less.", "The remaining notes are on the crystal's structure and ground state.", "The gap in r²SCAN is typically 20 to 30% too narrow, by our tests."], "caution": "Some of these results are doubtful; see the notes after them.", "structure": {"cell": {"a": 2.69, "c": 4.37}, "sites": [["Be", "2b", "1/3", "2/3", 0], ["O", "2b", "1/3", "2/3", 0.3777]], "relaxed_in": "r²SCAN", "starting_structure": "a measured one from the Crystallography Open Database"}, "values": {"energy_to_exchange_two_nearby_atoms_eV": null}, "ground_state": {"method": "r²SCAN", "program": "dft", "energy_above_hull_meV_per_atom": 0, "magnetic_order": "none"}, "notes_on_the_results": {"notes": ["Its energy isn't settled. No pair that was calculated stays exchanged: on relaxing, an atom goes back to its own site."]}, "run_times": {"this_property": ["The learned potential PET-OMat, relaxations of a supercell with an antisite pair, 2 runs (128 atoms, 1 defect position): 42 to 63 s each on 16 vCPUs (AMD EPYC).", "r²SCAN relaxation in a fixed cell, 2 runs (128 atoms, 9 k-points): 5.1 min (17 steps) and 9.7 min (20 steps) on 16 vCPUs (AMD EPYC).", "r²SCAN single point, 4 runs (128 atoms, 9 k-points, spin-polarised): 74 to 88 s each on 16 vCPUs (AMD EPYC), summing to 5.3 min.", "r²SCAN single point, 2 runs (4 atoms): 2 s (288 k-points) and 3 s (768 k-points) on 4 vCPUs (AMD EPYC).", "Together these used 5.8 vCPU-hours.", "Its runs, timed or not, include those on the perfect crystal."]}}